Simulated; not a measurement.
{"formula": "Y2W3O12", "space_group": "Pbcn", "property": "point defect", "of": {"defect": "Mg on Y's site"}, "method": {"name": "HSE06 supercell at one k-point, with the atoms held where r²SCAN left them after a search in PBEsol, and corrected for its size", "program": "VASP 6.6.1, with our DFT code for the band gap and the permittivities, and pydefect 0.10.1 for the correction", "known_error": "Only two deep acceptors' levels were checked, which were 0.06 and 0.13 eV deeper than measured; it binds localised holes less deeply than our study in r²SCAN, by up to 2 eV in the widest gaps."}, "notes": ["Charges from +3 to −1 were calculated, in a supercell of 68 atoms whose images lie 10.1 Å apart. There, at one mean-value k-point, away from Γ, VASP relaxed 14 defect structures with PBEsol, and then, with r²SCAN, the best at each charge that the defect held. A relaxation stops, often at its first step in the second functional, once it is predicted to gain under 4 meV more in the first or 8 meV in the second, and that gain is counted. One that runs out of steps may have up to 50 meV left. The size correction (after Kumagai and Oba) uses a static permittivity of 5.9 to 6.3 by axis.", "Only the nearest neighbours are listed, so longer bonds may be left out.", "In such a compound of W, HSE06's gap may be too wide as well as too narrow, and the levels' depths err with it.", "The remaining notes are on the crystal's structure and ground state.", "A real form can lie above another if it is made at high pressure or temperature. DFT can also misrank two forms, as r²SCAN puts rutile above anatase, and hcp Co above bcc.", "In a wide-gap oxide of Ti, V, Nb, Ta, Mo or W, the gap in r²SCAN is typically 0 to 15% below the measured edge of absorption, by our tests."], "caution": "Some of these results are doubtful; see the notes after them.", "values": {"host_band_gap_eV": 6.16, "stable_charges": [0, -1], "further_charges_may_be_stable": true, "transition_levels": [{"charges": "0/-1", "above_valence_band_eV": 0.93, "below_conduction_band_eV": 5.22}]}, "structure": {"cell": {"a": 14.05, "b": 10.05, "c": 10.158}, "sites": [["Y", "8d", 0.1179, 0.2508, 0.032], ["W", "4c", 0, 0.5256, 0.25], ["W", "8d", 0.143, 0.1085, 0.3844], ["O", "8d", 0.0329, 0.1802, 0.431], ["O", "8d", 0.0616, 0.3727, 0.8646], ["O", "8d", 0.0831, 0.4232, 0.1662], ["O", "8d", 0.139, 0.0658, 0.9121], ["O", "8d", 0.1627, 0.1394, 0.2145], ["O", "8d", 0.236, 0.18, 0.4794]], "relaxed_in": "r²SCAN", "starting_structure": "a calculated one from the Materials Project"}, "ground_state": {"method": "r²SCAN", "program": "our DFT code", "energy_above_hull_meV_per_atom": 17, "magnetic_order": "none"}, "notes_on_the_results": {"notes": ["VASP then ran HSE06 on three of the defect's structures and on the perfect cell, with the atoms held. Those are the states that were stable in r²SCAN or might become so, and the hybrid hasn't tested any other charge. The valence-band top is the perfect cell's highest level, moved by r²SCAN's step from its k-point to the true top, and the gap of 6.2 eV is HSE06's by our DFT code. These values leave out spin–orbit coupling, which narrows the ground state's gap by 0.02 eV.", "As the Fermi level rises through the gap, the defect's charge goes from 0 to −1. (0/−1) lies 0.93 eV above the valence-band top and 5.22 eV below the conduction-band bottom. No positive state was found to be stable in the gap (but no starting structure put a second hole into the first one's distortion).", "Counting from the valence-band top, the study from r²SCAN's energies, in the same gap, has (0/−1) at 1.66 eV. That study's energy at a charge of 0 isn't plain r²SCAN's, whose self-interaction tends to spread a carrier. The trapped hole's energy is taken from its orbital, as calculated in the same structure without that carrier.", "At a charge of −1, it has 6 O at 2.12 to 2.15 Å, where Y had 6 O at 2.23 to 2.27 Å. At a charge of 0, with one unpaired electron and 53% of the atoms' spin on one O, it has 6 O at 2.03 to 2.21 Å, where Y had 6 O at 2.23 to 2.27 Å.", "With self-interaction taken out, the study in r²SCAN traps a hole 1.66 eV from the valence-band top, at a charge of 0. Methods can differ by half an eV or more on such a carrier, even on one structure.", "At a charge of +1, r²SCAN's own state would be stable. It is left out, since this method can't put a further hole's energy on the same footing as the trapped first one's, so the defect may well turn positive.", "The remaining notes are on the crystal's structure and ground state.", "The crystal lies 17 meV per atom above another structure of this formula, one built by analogy in space group C2/c."]}, "run_times": {"this_property": ["Our DFT code, r²SCAN single point (68 atoms, 8 k-points): 15 s on 16 vCPUs (AMD EPYC).", "Our DFT code, HSE06 single point with band energies (68 atoms, 4 k-points, bands at 3 k-points): 12 min on 32 vCPUs (AMD EPYC).", "Our DFT code, r²SCAN single point with band energies (68 atoms, 18 k-points, bands at 4 k-points): 21 s on 16 vCPUs (AMD EPYC).", "Our DFT code, r²SCAN DFPT Γ-point phonons, permittivity and Born charges with their ground state (68 atoms, 8 k-points, further k-points of its own for the field's response): 7.8 min on 16 vCPUs (AMD EPYC).", "pydefect, finite-size charge corrections, 25 runs: 2 to 4 s each on 4 vCPUs (Intel Xeon), summing to 80 s.", "Its runs, timed or not, include those on the perfect crystal, and the semilocal search for the defect's structures."]}}